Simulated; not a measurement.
{"material": "BaSi₆ on AlN(000-1)", "family": "contacts to nitride semiconductors", "design": {"semiconductor": "AlN", "face": "(000-1)", "contact": "BaSi6"}, "name": "BaSi₆ on AlN(000-1)", "semiconductor": "AlN", "semiconductor_face": "(000-1)", "contact": "BaSi6", "contact_structure": "relaxed from COD 8103027", "contact_space_group": "Cmcm", "spin": "none, so any magnetic order is left out", "terminating_element": null, "segregated_element": null, "method": "Periodic cells of alternating semiconductor and contact, each with two interfaces and its own orientation of the contact, which takes the strain. The learned potential PET-MAD chose each cell's endings and arrangement. Our DFT code then relaxed all but the semiconductor's middle in r²SCAN (PAW, 480 eV). A barrier joins r²SCAN's Fermi level to the bulk's HSE06 band edges through the electrostatic potential in that middle, with spin–orbit coupling in the valence edge. It is the named face's, and the interface energy is the mean of that face's and the opposite one's. The interface energy is against the bulk semiconductor and the strained contact, whose strain energy is the learned potential's, at the chemical potentials given, which are in the middle of any range that is left free, and against the pure element for any added atoms. That with no reservoir has each cell at the potentials that favour it least, of those that the two crystals allow. A relaxation has settled once its forces are under 0.12 eV/Å and the next step promises under 0.03 eV, or once they are under 0.35 eV/Å and two steps have gained under 0.03 eV.", "check_against_measurements": {"summary": "This method failed its comparison with measurements on such contacts. Against published electron barriers of 13 contacts on GaN and AlN, it was 1.16 eV off (root mean square), though studies of n-type and p-type layers differ by more than that among themselves. Within one study, the difference between two contacts was 1.00 eV off, which is worse than the 0.42 eV of predicting none. AlGaN₂, BN, most compounds and interface energies are unchecked. That comparison came before the search was made to favour stoichiometric faces, and a rerun of most of its cases was still worse than predicting none. The calculated gaps of GaN and AlN are 3.15 and 5.61 eV, against a measured 3.43 (Liu et al., MRS Proceedings) and 6.02 (Physical Review B 82, 075208, 2010). So these values are this method's, and aren't known to be a real contact's.", "properties": {}}, "notes": ["with one cell, the barrier is that of the arrangement found, and another search could give a different one", "on this polar face the barrier is rough, as the potential's slope in the semiconductor's middle is followed in a straight line to the face", "every interface is clean and at 0 K; the search lets the outer 3 to 4 Å of each crystal mix, which for a reactive metal can take up most or all of the contact, as that may be only 11 Å thick", "the search is short and can miss the lowest arrangement, and the barriers have no image lowering or band bending", "the k-mesh is shifted to leave out the zone's centre, so states at a band's very edge aren't sampled; a negative barrier means that the Fermi level lies in the band, and its size is rough", "VASP supplied the band edges' small steps from the k-mesh to the true extrema, and the spin–orbit shift", "in choosing the cells, any more or less N than a stoichiometric face has was priced at whichever end of the semiconductor's range of chemical potentials favours it least", "the search could add or remove outer atoms, so the element that meets the contact needn't be the one that usually ends this face"], "electron_barrier_eV": 1.49, "hole_barrier_eV": 4.12, "hse06_band_gap_eV": 5.61, "interface_energy_J_per_m2": 1.27, "interface_energy_with_no_reservoir_J_per_m2": 1.34, "values_are": "means over the cells", "cells_without_a_result": 0, "barrier_standard_error_eV": 0.27, "barrier_standard_error_is": "from the 0.27 eV by which such a contact's cells usually scatter", "chemical_potentials_against_the_elements_eV": {"Al": -1.63, "N": -1.63, "Ba": -0.32, "Si": -0.05}, "cells": [{"contact_face": "(001)", "contact_strains_percent": [1.2, -5.5], "area_angstrom2": 66.8, "formula": "Al72Ba13N72Si67", "electron_barrier_eV": 1.49, "hole_barrier_eV": 4.12, "interface_energy_J_per_m2": 1.27, "rough_electron_barrier_at_the_opposite_face_eV": 2.09, "k_mesh": [6, 2, 1], "largest_force_eV_per_angstrom": 0.054, "relaxation_settled": true, "thickest_mixed_layer_angstrom": 0.0, "contact_atoms": 80, "contact_atoms_over_3.6_angstrom_from_the_semiconductors": 66, "structure_from_the_learned_potential": {"lattice_angstrom": [[4.659, 2.69, 0.0], [-6.212, 10.759, 0.0], [-2.933, 4.323, 47.714]], "species": ["Si", "Si", "Si", "Si", "Si", "Si", "Ba", "Ba", "Ba", "Si", "Si", "Si", "Si", "Al", "Al", "Al", "Al", "Al", "Al", "Al", "Al", "N", "N", "N", "N", "N", "N", "N", "N", "Al", "Al", "Al", "Al", "Al", "Al", "Al", "Al", "N", "N", "N", "N", "N", "N", "N", "N", "Al", "Al", "Al", "Al", "Al", "Al", "Al", "Al", "N", "N", "N", "N", "N", "N", "N", "N", "Al", "Al", "Al", "Al", "Al", "Al", "Al", "Al", "N", "N", "N", "N", "N", "N", "N", "N", "Al", "Al", "Al", "Al", "Al", "Al", "Al", "Al", "N", "N", "N", "N", "N", "N", "N", "N", "Al", "Al", "Al", "Al", "Al", "Al", "Al", "Al", "N", "N", "N", "N", "N", "N", "N", "N", "Al", "Al", "Al", "Al", "Al", "Al", "Al", "Al", "N", "N", "N", "N", "N", "N", "N", "N", "Al", "Al", "Al", "Al", "Al", "Al", "Al", "Al", "N", "N", "N", "N", "N", "N", "N", "N", "Al", "Al", "Al", "Al", "Al", "Al", "Al", "Al", "N", "N", "N", "N", "N", "N", "N", "N", "Si", "Si", "Si", "Si", "Si", "Si", "Si", "Ba", "Si", "Si", "Ba", "Ba", "Ba", "Si", "Si", "Si", "Si", "Si", "Si", "Si", "Si", "Si", "Si", "Si", "Si", "Si", "Si", "Si", "Si", "Si", "Si", "Ba", "Ba", "Ba", "Si", "Si", "Si", "Si", "Si", "Si", "Si", "Si", "Si", "Si", "Si", "Si", "Si", "Si", "Si", "Si", "Si", "Si", "Ba", "Ba", "Ba", "Si", "Si", "Si", "Si", "Si", "Si", "Si", "Si", "Si", "Si", "Si", "Si"], "cartesian_positions_angstrom": [[-1.669, 12.432, -15.582], [0.984, 4.307, -15.582], [-2.653, 7.016, -15.47], [-0.36, 6.285, -14.959], [-4.074, 9.069, -14.93], [3.193, 3.625, -14.798], [-0.926, 9.381, -13.751], [-2.087, 3.977, -13.611], [1.53, 1.224, -13.56], [-0.413, 6.48, -12.564], [-3.786, 9.09, -12.462], [-2.674, 6.98, -12.376], [3.178, 3.678, -12.259], [4.601, 2.708, -10.3], [-3.118, 5.474, -10.286], [-3.128, 10.667, -10.268], [0.018, 5.424, -10.271], [1.632, 2.744, -10.253], [-4.662, 8.087, -10.229], [-1.516, 2.648, -10.216], [-1.602, 7.981, -10.18], [1.551, 0.898, -9.806], [0.041, 3.603, -9.757], [-1.601, 11.651, -9.752], [1.6, 6.318, -9.749], [-0.071, 8.969, -9.699], [-3.112, 8.933, -9.574], [-1.528, 6.226, -9.561], [3.129, 3.595, -9.527], [1.55, 0.896, -7.782], [-1.57, 11.655, -7.773], [1.569, 6.295, -7.773], [0.016, 3.597, -7.771], [-0.02, 8.962, -7.744], [-1.544, 6.26, -7.685], [-3.114, 8.957, -7.684], [3.116, 3.591, -7.666], [-3.117, 10.771, -7.194], [1.544, 2.676, -7.19], [-6.189, 10.748, -7.186], [-0.028, 10.754, -7.184], [-1.539, 2.718, -7.185], [0.036, 5.375, -7.183], [1.536, 8.07, -7.176], [-1.554, 8.062, -7.151], [-4.67, 8.067, -5.261], [-3.11, 10.767, -5.265], [1.547, 8.067, -5.258], [-1.551, 8.068, -5.246], [3.111, 5.394, -5.262], [0.016, 5.376, -5.262], [0.011, -0.006, -5.262], [1.547, 2.683, -5.263], [-1.558, 11.654, -4.688], [1.553, 0.896, -4.686], [-0.001, 8.968, -4.684], [-3.113, 8.968, -4.7], [1.557, 6.277, -4.685], [-1.549, 6.268, -4.697], [3.108, 3.587, -4.712], [0.005, 3.586, -4.687], [-1.553, 11.656, -2.781], [1.553, 0.897, -2.781], [0.0, 8.966, -2.781], [-3.106, 8.966, -2.781], [1.553, 6.276, -2.781], [-1.553, 6.276, -2.781], [3.106, 3.586, -2.781], [0.0, 3.586, -2.781], [-4.659, 8.069, -2.193], [-3.106, 10.759, -2.193], [1.553, 8.069, -2.193], [-1.553, 8.069, -2.193], [3.106, 5.38, -2.193], [0.0, 5.38, -2.193], [0.0, 0.0, -2.193], [1.553, 2.69, -2.193], [-4.659, 8.069, -0.294], [-3.106, 10.759, -0.294], [1.553, 8.069, -0.294], [-1.553, 8.069, -0.294], [3.106, 5.38, -0.294], [0.0, 5.38, -0.294], [0.0, 0.0, -0.294], [1.553, 2.69, -0.294], [-1.553, 11.656, 0.294], [1.553, 0.897, 0.294], [0.0, 8.966, 0.294], [-3.106, 8.966, 0.294], [1.553, 6.276, 0.294], [-1.553, 6.276, 0.294], [3.106, 3.586, 0.294], [0.0, 3.586, 0.294], [-1.553, 11.656, 2.193], [1.553, 0.897, 2.193], [0.0, 8.966, 2.193], [-3.106, 8.966, 2.193], [1.553, 6.276, 2.193], [-1.553, 6.276, 2.193], [3.106, 3.586, 2.193], [0.0, 3.586, 2.193], [-4.659, 8.069, 2.781], [-3.106, 10.759, 2.781], [1.553, 8.069, 2.781], [-1.553, 8.069, 2.781], [3.106, 5.38, 2.781], [0.0, 5.38, 2.781], [0.0, 0.0, 2.781], [1.553, 2.69, 2.781], [-4.661, 8.075, 4.665], [-3.107, 10.765, 4.672], [1.551, 8.065, 4.659], [-1.557, 8.073, 4.66], [3.111, 5.37, 4.671], [0.004, 5.372, 4.663], [0.0, 0.004, 4.68], [1.56, 2.687, 4.675], [-1.553, 11.656, 5.294], [1.555, 0.897, 5.305], [-0.003, 8.968, 5.27], [-3.11, 8.97, 5.289], [1.556, 6.272, 5.274], [-1.554, 6.276, 5.261], [3.106, 3.584, 5.316], [0.003, 3.579, 5.285], [-1.558, 6.276, 7.122], [-0.007, 8.968, 7.135], [1.562, 6.267, 7.144], [-3.113, 8.978, 7.165], [0.004, 3.566, 7.161], [-1.551, 11.664, 7.175], [1.553, 0.901, 7.194], [3.105, 3.581, 7.214], [-0.009, 5.376, 7.747], [1.548, 8.072, 7.749], [-1.556, 8.064, 7.766], [0.002, 10.746, 7.799], [-6.199, 10.751, 7.824], [-1.552, 2.705, 7.814], [-3.093, 10.765, 7.826], [1.541, 2.684, 7.846], [-0.025, 5.363, 9.586], [1.539, 8.058, 9.591], [-1.575, 8.06, 9.617], [0.004, 10.74, 9.662], [-3.082, 10.78, 9.706], [3.118, 5.346, 9.697], [-0.02, 0.038, 9.712], [1.599, 2.712, 9.751], [1.513, 6.282, 10.219], [-1.588, 6.256, 10.236], [-3.096, 8.955, 10.257], [-0.018, 8.913, 10.271], [3.12, 3.609, 10.306], [-1.503, 11.659, 10.349], [-4.639, 11.645, 10.357], [-0.005, 3.63, 10.348], [1.136, 6.336, 11.959], [-1.47, 6.398, 12.026], [-3.353, 9.101, 12.043], [0.031, 8.547, 12.039], [-1.116, 11.779, 12.131], [0.176, 4.045, 12.124], [-4.518, 11.291, 12.171], [3.296, 3.808, 13.019], [-1.509, 9.751, 13.338], [-1.829, 4.438, 13.342], [-3.246, 6.964, 15.134], [-2.352, 11.885, 15.681], [0.253, 4.164, 15.773], [-0.342, 7.138, 16.892], [3.326, 4.273, 16.83], [-4.022, 9.659, 16.956], [1.923, 6.406, 17.664], [0.889, 0.957, 17.679], [-1.73, 9.02, 17.724], [-1.428, 5.576, 18.305], [2.211, 2.818, 18.325], [-0.417, 10.852, 18.379], [0.366, 4.162, 19.246], [-2.228, 12.203, 19.285], [-3.262, 6.831, 19.284], [1.656, 5.968, 20.013], [0.6, 0.582, 20.04], [-1.995, 8.644, 20.083], [-0.745, 2.596, 20.622], [-3.353, 10.653, 20.652], [0.288, 7.952, 20.646], [-1.351, 5.618, 21.87], [2.273, 2.935, 21.858], [-0.321, 10.99, 21.884], [-0.751, 2.587, 23.111], [-3.353, 10.658, 23.126], [0.284, 7.956, 23.125], [1.652, 5.972, 23.727], [0.606, 0.596, 23.723], [-1.98, 8.659, 23.717], [0.369, 4.146, 24.471], [-2.228, 12.219, 24.475], [-3.259, 6.834, 24.476], [-1.467, 5.462, 25.356], [2.154, 2.777, 25.364], [-0.435, 10.848, 25.359], [1.914, 6.323, 26.107], [0.872, 0.948, 26.103], [-1.716, 9.016, 26.095], [-0.349, 7.031, 26.7], [3.276, 4.337, 26.717], [-3.969, 9.72, 26.709], [0.233, 4.004, 27.954], [-2.351, 12.082, 27.957], [-3.393, 6.698, 27.944], [-0.362, 7.032, 29.173], [3.277, 4.336, 29.202], [-3.957, 9.723, 29.193], [1.897, 6.345, 29.774], [0.868, 0.936, 29.83], [-1.687, 9.027, 29.776], [-1.49, 5.478, 30.543], [2.147, 2.77, 30.554], [-0.399, 10.839, 30.551], [0.334, 4.163, 31.429], [-2.187, 12.213, 31.416], [-3.274, 6.804, 31.5]]}, "structure_relaxed_in_r2scan": {"lattice_angstrom": [[4.659, 2.69, 0.0], [-6.212, 10.759, 0.0], [-2.895, 4.324, 47.79]], "species": ["Si", "Si", "Si", "Si", "Si", "Si", "Ba", "Ba", "Ba", "Si", "Si", "Si", "Si", "Al", "Al", "Al", "Al", "Al", "Al", "Al", "Al", "N", "N", "N", "N", "N", "N", "N", "N", "Al", "Al", "Al", "Al", "Al", "Al", "Al", "Al", "N", "N", "N", "N", "N", "N", "N", "N", "Al", "Al", "Al", "Al", "Al", "Al", "Al", "Al", "N", "N", "N", "N", "N", "N", "N", "N", "Al", "Al", "Al", "Al", "Al", "Al", "Al", "Al", "N", "N", "N", "N", "N", "N", "N", "N", "Al", "Al", "Al", "Al", "Al", "Al", "Al", "Al", "N", "N", "N", "N", "N", "N", "N", "N", "Al", "Al", "Al", "Al", "Al", "Al", "Al", "Al", "N", "N", "N", "N", "N", "N", "N", "N", "Al", "Al", "Al", "Al", "Al", "Al", "Al", "Al", "N", "N", "N", "N", "N", "N", "N", "N", "Al", "Al", "Al", "Al", "Al", "Al", "Al", "Al", "N", "N", "N", "N", "N", "N", "N", "N", "Al", "Al", "Al", "Al", "Al", "Al", "Al", "Al", "N", "N", "N", "N", "N", "N", "N", "N", "Si", "Si", "Si", "Si", "Si", "Si", "Si", "Ba", "Si", "Si", "Ba", "Ba", "Ba", "Si", "Si", "Si", "Si", "Si", "Si", "Si", "Si", "Si", "Si", "Si", "Si", "Si", "Si", "Si", "Si", "Si", "Si", "Ba", "Ba", "Ba", "Si", "Si", "Si", "Si", "Si", "Si", "Si", "Si", "Si", "Si", "Si", "Si", "Si", "Si", "Si", "Si", "Si", "Si", "Ba", "Ba", "Ba", "Si", "Si", "Si", "Si", "Si", "Si", "Si", "Si", "Si", "Si", "Si", "Si"], "cartesian_positions_angstrom": [[-1.628, 12.39, -15.565], [0.95, 4.293, -15.596], [-2.655, 6.996, -15.552], [-0.39, 6.242, -15.006], [-4.023, 9.0, -14.988], [3.168, 3.576, -14.854], [-0.89, 9.351, -13.746], [-2.099, 3.981, -13.676], [1.566, 1.188, -13.642], [-0.404, 6.454, -12.567], [-3.744, 9.071, -12.465], [-2.669, 6.95, -12.325], [3.168, 3.67, -12.285], [4.592, 2.713, -10.34], [-3.117, 5.484, -10.294], [-3.13, 10.66, -10.302], [0.007, 5.432, -10.312], [1.642, 2.75, -10.302], [-4.652, 8.088, -10.268], [-1.515, 2.637, -10.261], [-1.623, 7.972, -10.201], [1.548, 0.9, -9.792], [0.042, 3.601, -9.759], [-1.599, 11.652, -9.751], [1.603, 6.316, -9.746], [-0.083, 8.968, -9.689], [-3.121, 8.941, -9.557], [-1.521, 6.222, -9.535], [3.127, 3.595, -9.526], [1.549, 0.896, -7.821], [-1.57, 11.655, -7.806], [1.57, 6.293, -7.805], [0.018, 3.597, -7.808], [-0.027, 8.962, -7.769], [-1.54, 6.259, -7.695], [-3.116, 8.958, -7.701], [3.116, 3.591, -7.69], [-3.118, 10.775, -7.182], [1.544, 2.676, -7.182], [-6.189, 10.748, -7.178], [-0.031, 10.754, -7.17], [-1.537, 2.719, -7.177], [0.041, 5.37, -7.168], [1.532, 8.069, -7.166], [-1.557, 8.064, -7.133], [-4.673, 8.067, -5.272], [-3.111, 10.769, -5.278], [1.545, 8.066, -5.27], [-1.552, 8.068, -5.252], [3.112, 5.394, -5.276], [0.018, 5.373, -5.272], [0.012, -0.006, -5.277], [1.546, 2.682, -5.278], [-1.559, 11.656, -4.675], [1.552, 0.897, -4.674], [-0.0, 8.968, -4.67], [-3.114, 8.97, -4.684], [1.558, 6.277, -4.672], [-1.548, 6.267, -4.683], [3.108, 3.587, -4.698], [0.006, 3.585, -4.674], [-1.553, 11.656, -2.781], [1.553, 0.897, -2.781], [0.0, 8.966, -2.781], [-3.106, 8.966, -2.781], [1.553, 6.276, -2.781], [-1.553, 6.276, -2.781], [3.106, 3.586, -2.781], [0.0, 3.586, -2.781], [-4.659, 8.069, -2.193], [-3.106, 10.759, -2.193], [1.553, 8.069, -2.193], [-1.553, 8.069, -2.193], [3.106, 5.38, -2.193], [0.0, 5.38, -2.193], [0.0, 0.0, -2.193], [1.553, 2.69, -2.193], [-4.659, 8.069, -0.294], [-3.106, 10.759, -0.294], [1.553, 8.069, -0.294], [-1.553, 8.069, -0.294], [3.106, 5.38, -0.294], [0.0, 5.38, -0.294], [0.0, 0.0, -0.294], [1.553, 2.69, -0.294], [-1.553, 11.656, 0.294], [1.553, 0.897, 0.294], [0.0, 8.966, 0.294], [-3.106, 8.966, 0.294], [1.553, 6.276, 0.294], [-1.553, 6.276, 0.294], [3.106, 3.586, 0.294], [0.0, 3.586, 0.294], [-1.553, 11.656, 2.193], [1.553, 0.897, 2.193], [0.0, 8.966, 2.193], [-3.106, 8.966, 2.193], [1.553, 6.276, 2.193], [-1.553, 6.276, 2.193], [3.106, 3.586, 2.193], [0.0, 3.586, 2.193], [-4.659, 8.069, 2.781], [-3.106, 10.759, 2.781], [1.553, 8.069, 2.781], [-1.553, 8.069, 2.781], [3.106, 5.38, 2.781], [0.0, 5.38, 2.781], [0.0, 0.0, 2.781], [1.553, 2.69, 2.781], [-4.664, 8.078, 4.674], [-3.11, 10.77, 4.68], [1.549, 8.065, 4.671], [-1.56, 8.076, 4.669], [3.108, 5.372, 4.686], [0.001, 5.373, 4.672], [-0.003, 0.01, 4.691], [1.557, 2.692, 4.689], [-1.555, 11.662, 5.275], [1.553, 0.902, 5.292], [-0.005, 8.971, 5.249], [-3.112, 8.977, 5.268], [1.551, 6.27, 5.264], [-1.554, 6.278, 5.242], [3.104, 3.586, 5.307], [0.001, 3.584, 5.28], [-1.561, 6.277, 7.12], [-0.011, 8.972, 7.132], [1.552, 6.263, 7.158], [-3.115, 8.988, 7.161], [-0.002, 3.578, 7.183], [-1.552, 11.673, 7.173], [1.553, 0.912, 7.202], [3.103, 3.587, 7.234], [-0.024, 5.387, 7.747], [1.544, 8.07, 7.696], [-1.564, 8.068, 7.714], [-0.0, 10.757, 7.748], [-6.197, 10.757, 7.796], [-1.556, 2.709, 7.788], [-3.092, 10.777, 7.791], [1.537, 2.692, 7.824], [-0.061, 5.389, 9.632], [1.536, 8.054, 9.56], [-1.584, 8.062, 9.592], [0.002, 10.741, 9.633], [-3.077, 10.79, 9.703], [3.109, 5.363, 9.708], [-0.012, 0.042, 9.716], [1.587, 2.728, 9.769], [1.512, 6.285, 10.173], [-1.637, 6.291, 10.217], [-3.1, 8.963, 10.184], [-0.031, 8.922, 10.155], [3.128, 3.613, 10.261], [-1.492, 11.663, 10.298], [-4.634, 11.66, 10.309], [-0.013, 3.638, 10.31], [1.13, 6.341, 11.969], [-2.084, 6.503, 12.046], [-3.275, 9.118, 12.007], [0.217, 8.574, 11.94], [-1.102, 11.757, 12.122], [0.255, 4.041, 12.129], [-4.403, 11.256, 12.144], [3.398, 3.847, 13.04], [-1.361, 9.673, 13.255], [-1.771, 4.488, 13.271], [-3.177, 6.828, 15.354], [-2.281, 11.787, 15.673], [0.289, 4.06, 15.773], [-0.261, 7.043, 16.949], [3.354, 4.213, 16.875], [-3.99, 9.626, 16.992], [1.985, 6.291, 17.706], [0.911, 0.872, 17.715], [-1.698, 8.931, 17.741], [-1.364, 5.48, 18.332], [2.244, 2.732, 18.333], [-0.386, 10.786, 18.382], [0.435, 4.107, 19.275], [-2.182, 12.154, 19.298], [-3.206, 6.778, 19.267], [1.716, 5.92, 20.046], [0.642, 0.534, 20.061], [-1.947, 8.595, 20.086], [-0.693, 2.537, 20.639], [-3.308, 10.592, 20.658], [0.34, 7.898, 20.641], [-1.279, 5.579, 21.877], [2.339, 2.895, 21.886], [-0.255, 10.948, 21.889], [-0.703, 2.532, 23.157], [-3.305, 10.599, 23.161], [0.336, 7.905, 23.152], [1.698, 5.936, 23.77], [0.655, 0.558, 23.775], [-1.927, 8.621, 23.759], [0.412, 4.102, 24.506], [-2.183, 12.172, 24.503], [-3.211, 6.79, 24.501], [-1.414, 5.433, 25.395], [2.207, 2.745, 25.4], [-0.38, 10.81, 25.386], [1.962, 6.286, 26.128], [0.922, 0.911, 26.131], [-1.666, 8.978, 26.119], [-0.295, 7.012, 26.736], [3.326, 4.317, 26.746], [-3.919, 9.693, 26.734], [0.284, 3.961, 28.007], [-2.294, 12.022, 27.997], [-3.339, 6.65, 28.002], [-0.309, 7.015, 29.254], [3.329, 4.32, 29.263], [-3.909, 9.701, 29.257], [1.945, 6.3, 29.864], [0.92, 0.908, 29.865], [-1.648, 8.989, 29.85], [-1.436, 5.445, 30.608], [2.199, 2.744, 30.597], [-0.363, 10.818, 30.605], [0.402, 4.134, 31.478], [-2.171, 12.175, 31.462], [-3.244, 6.768, 31.548]]}}], "notes_on_the_results": {"notes": ["the search could add or remove atoms at the chemical potentials given, as if from a reservoir, and the interface energy includes what that gained; had the two crystals been their only source, with pure elements left over, the same cells would give 1.34 J/m², or less if those elements reacted in turn"]}, "run_times": ["structure search with the learned potential PET-MAD (224 atoms): 645 s on 16 vCPUs (Intel Xeon).", "r²SCAN relaxation in our DFT code (224 atoms): 877 s on 16 vCPUs (Intel Xeon).", "r²SCAN single point in our DFT code (224 atoms): 1,058 s on 16 vCPUs (Intel Xeon)."]}